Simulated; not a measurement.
{"formula": "Tl3Cd2SnF9", "space_group": "P-3m1", "property": "orbital make-up of the electronic states", "method": {"name": "r²SCAN, with Löwdin's projections of the states", "program": "our DFT code", "known_error": "In our tests on 61 crystals, our DFT code and VASP agreed within 0.05 eV on a centre and 1 point on a share nine times in ten, but another choice of orbitals often changes a share by 10 to 60% of itself, and typically moves a centre by 0.1 eV, or by 0.3 for an early metal's d and 0.7 for a metal's p."}, "notes": ["Our DFT code projects the states on free atoms' orbitals, made orthogonal by Löwdin's method, and our own script averages over energy, so counts and shares are approximate.", "A shell's centre is the mean energy of the middle 80% of its filled states, over all its element's atoms, and its marks are the means around their 10% and 90% points. Its count includes its share of the bonds, so a formally empty shell has one too.", "What a shell has below the lowest energy that is counted, as in the 2s bands of N, O and F, is left out, so its count can be short.", "In our tests against measurement (in arXiv:1505.05245 and arXiv:2007.11150), r²SCAN put the d states of Zn and Cd 1.6 to 3.2 eV too high.", "Energies are from the valence-band top, and states are counted down to −12 eV, or −17 for Tl 6s, Cd 4d and Sn 5s. A shell may have gaps between its marks, so its centre is a mean and needn't be a level. Weight in a distant band can pull a mark far out, and the centre too.", "The shares of the highest filled and the lowest empty state are means over any states that are degenerate with them. Those within 0.3 eV can differ, since a flatter band nearby can outweigh that state.", "The rest of the states lies in shells that aren't named, such as most elements' outer s, or in no orbital, as between the atoms. Most metals' empty p shells aren't projected on, so their neighbours' counts and shares take in part of that weight.", "These states are calculated without spin–orbit coupling, which would split Sn 5p and Tl 6p.", "The remaining notes are on the crystal's structure and ground state.", "Without spin–orbit coupling, the gap in r²SCAN of a halide of Tl or Pb is typically about 10% too narrow.", "With spin–orbit coupling a gap in r²SCAN is usually too narrow, so it needn't be nearer the real one than the gap without."], "values": {"filled_shells": {"Tl 6s": {"electrons_per_atom": 1.9, "centre_eV": -4.18, "lower_mark_eV": -5.8, "upper_mark_eV": -2.5}, "Tl 6p": {"electrons_per_atom": 0.4, "centre_eV": -4.4, "lower_mark_eV": -6.2, "upper_mark_eV": -2.3}, "Cd 4d": {"electrons_per_atom": 9.9, "centre_eV": -7.26, "lower_mark_eV": -8.1, "upper_mark_eV": -4.5}, "Sn 5s": {"electrons_per_atom": 1.8, "centre_eV": -3.28, "lower_mark_eV": -7.9, "upper_mark_eV": -0.1}, "Sn 5p": {"electrons_per_atom": 0.7, "centre_eV": -5.06, "lower_mark_eV": -6.8, "upper_mark_eV": -3.7}, "F 2p": {"electrons_per_atom": 5.7, "centre_eV": -4.19, "lower_mark_eV": -6.4, "upper_mark_eV": -3.0}}, "shares_within_0.3_eV_of_the_valence_band_top_percent": {"Sn 5s": 44, "F 2p": 42, "Tl 6p": 5, "Cd 4d": 2, "Tl 6s": 2, "the rest": 5}, "shares_within_0.3_eV_of_the_conduction_band_bottom_percent": {"Tl 6p": 62, "F 2p": 9, "Sn 5p": 7, "Tl 6s": 2, "Sn 5s": 1, "the rest": 19}, "shares_of_the_highest_filled_state_percent": {"F 2p": 46, "Sn 5s": 40, "Tl 6p": 7, "Cd 4d": 4, "the rest": 3}, "shares_of_the_lowest_empty_state_percent": {"Tl 6p": 64, "F 2p": 11, "Sn 5p": 8, "the rest": 17}}, "structure": {"cell": {"a": 6.276, "c": 8.029}, "sites": [["Tl", "1a", 0, 0, 0], ["Tl", "2d", "1/3", "2/3", 0.2825], ["Cd", "2d", "1/3", "2/3", 0.8343], ["Sn", "1b", 0, 0, 0.5], ["F", "3e", 0.5, 0, 0], ["F", "6i", 0.1627, 0.8373, 0.6904]], "relaxed_in": "r²SCAN", "starting_structure": "a calculated one from the Alexandria database"}, "ground_state": {"method": "r²SCAN", "program": "our DFT code", "energy_above_hull_meV_per_atom": 62, "magnetic_order": "none"}, "run_times": {"this_property": ["Our DFT code, r²SCAN single point with density of states (15 atoms, 75 k-points, 700-point k-mesh for the density of states): 22 s on 16 vCPUs (Intel Xeon)."]}}